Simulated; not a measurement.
{"formula": "AgCd2AlTe4", "space_group": "I-42m", "property": "Raman spectrum", "method": {"name": "harmonic modes at Γ, from force constants by displacements in r²SCAN+rVV10, and Born charges and Raman tensors by perturbation theory in r²SCAN, with Placzek's formula for a powder's areas at 532 nm and 300 K, off resonance", "program": "The DFT code, with our own scripts for the modes, their symmetries and their areas", "known_error": "In our tests on 40 insulators, half of 110 measured Raman lines were met within 1.4%, and nine in ten within 7%; the line of largest area was the one that is measured strongest in 8 of 10 crystals (whose spectra we took from memory), and no efficiency was set against a measured one."}, "notes": ["Strongest means of largest area. Widths aren't calculated, and a narrow line may stand taller.", "Only a few kinds of bond are examined in naming a mode's motion, so it may also stretch others.", "The values leave out spin–orbit coupling.", "The remaining notes are on the crystal's structure and ground state.", "r²SCAN+rVV10 puts Cu's and Ag's filled d levels too high, so such a compound's gap is typically 0.6 to 1.1 eV too narrow, and can close.", "With spin–orbit coupling a gap in r²SCAN+rVV10 is usually too narrow, so it needn't be nearer the real one than the gap without."], "caution": "Some of these results are doubtful; see the notes after them.", "values": {"lines_allowed_by_symmetry": 14, "strongest_line_cm-1": 122, "strongest_line_percent_of_area": 51, "strongest_line_efficiency_1e-9_per_cm_per_sr": 1400, "total_efficiency_1e-9_per_cm_per_sr": 2800, "lines": [{"frequency_cm-1": 30, "symmetry": "E", "area_percent_of_strongest": null, "kinetic_energy_and_motion": "Te 41%, Ag 32%, Cd 27%"}, {"frequency_cm-1": 45, "symmetry": "B1", "area_percent_of_strongest": null, "kinetic_energy_and_motion": "Cd 67%, Te 33%"}, {"frequency_cm-1": 54, "symmetry": "B2", "area_percent_of_strongest": 12, "kinetic_energy_and_motion": "Ag 58%, Te 33%"}, {"frequency_cm-1": 61, "symmetry": "E", "area_percent_of_strongest": 11, "kinetic_energy_and_motion": "Te 49%, Cd 45%"}, {"frequency_cm-1": 114, "symmetry": "E", "area_percent_of_strongest": 36, "kinetic_energy_and_motion": "Ag 48%, Te 27%, Cd 24%; stretches Ag–Te"}, {"frequency_cm-1": 122, "symmetry": "A1", "area_percent_of_strongest": 100, "kinetic_energy_and_motion": "Te 100%"}, {"frequency_cm-1": 127, "symmetry": "B2", "area_percent_of_strongest": 13, "kinetic_energy_and_motion": "Te 66%, Ag 29%; stretches Ag–Te"}, {"frequency_cm-1": 139, "symmetry": "B2", "area_percent_of_strongest": 3, "kinetic_energy_and_motion": "Cd 67%, Te 32%"}, {"frequency_cm-1": 143, "symmetry": "A1", "area_percent_of_strongest": 10, "kinetic_energy_and_motion": "Te 100%"}, {"frequency_cm-1": 145, "symmetry": "E", "area_percent_of_strongest": 9, "kinetic_energy_and_motion": "Te 55%, Cd 38%"}, {"frequency_cm-1": 149, "symmetry": "E", "area_percent_of_strongest": 2, "kinetic_energy_and_motion": "Te 59%, Cd 41%"}, {"frequency_cm-1": 162, "symmetry": "B1", "area_percent_of_strongest": "<1", "kinetic_energy_and_motion": "Te 67%, Cd 33%"}, {"frequency_cm-1": 297, "symmetry": "B2", "area_percent_of_strongest": "<1", "kinetic_energy_and_motion": "Al 88%; stretches Al–Te"}, {"frequency_cm-1": 304, "symmetry": "E", "area_percent_of_strongest": "<1", "kinetic_energy_and_motion": "Al 89%; stretches Al–Te"}], "optical_modes_by_where_symmetry_allows_them": {"Raman": "2A1 + 2B1", "Raman and infrared": "4B2 + 6E", "neither Raman nor infrared": "A2"}, "mean_electronic_permittivity": 7.53}, "structure": {"cell": {"a": 6.43, "c": 12.526}, "sites": [["Ag", "2a", 0, 0, 0], ["Cd", "4d", 0, 0.5, 0.25], ["Al", "2b", 0, 0, 0.5], ["Te", "8i", 0.2391, 0.2391, 0.3825]], "relaxed_in": "r²SCAN+rVV10", "starting_structure": "a calculated one, made by putting other elements into a structure from the Materials Project or the Crystallography Open Database and relaxing it with the learned potential PET-OMat"}, "ground_state": {"method": "r²SCAN+rVV10", "program": "dft", "energy_above_hull_meV_per_atom": 1, "magnetic_order": "none"}, "notes_on_the_results": {"notes": ["Its lines under 50 cm⁻¹ aren't counted among the strongest, in the shares or in the efficiencies. They lie close to the laser's own line, and their areas go nearly as the inverse square of an unsure frequency. As calculated, and in percent of the strongest line above 50 cm⁻¹, those areas are 27 at 30 and 1 at 45 cm⁻¹.", "In the vibration at 122 cm⁻¹, with the largest move of an atom taken as 0.1 Å, the first-order changes of length include +0.02 Å for Al–Te (2.63 Å long), −0.10 Å for Ag–Te (2.79 Å long) and +0.04 Å for Cd–Te (2.82 Å long).", "With a least direct gap of only 1.41 eV in r²SCAN+rVV10, the Raman strengths are rough, and in our test a gap of 1.2 eV gave ZnO the wrong strongest line. They grow fast as a gap narrows, so any error in the gap shows in them, and a laser of 2.33 eV that is near the real gap, or above it, gives other strengths, by resonance.", "Polar modes are given at their transverse frequencies, with only the Raman area that is scattered within about 15 cm⁻¹ of those. Their longitudinal and oblique waves scatter at other frequencies, up to 316 cm⁻¹, and are left out of the lines, the total and the shares.", "A separate calculation of its harmonic spectrum, by frozen waves, found no imaginary mode at its own wavevectors."]}, "run_times": {"this_property": ["r²SCAN+rVV10 finite-difference Γ-point phonons with their ground state (8 atoms, 5×5×5 k-mesh): 5.4 min on 4 vCPUs (Intel Xeon Platinum 8488C).", "r²SCAN DFPT permittivity and Born charges with their ground state (8 atoms, 5×5×5 k-mesh, further k-points of its own for the field's response): 2.3 min on 4 vCPUs (Intel Xeon 6975P-C).", "r²SCAN DFPT Raman tensors and χ⁽²⁾ with their ground state (8 atoms, 4×4×4 k-mesh, 8×8×8 k-mesh for the density and further k-points of its own for the field's response): 13 min on 16 vCPUs (AMD EPYC).", "Together these used 4.0 vCPU-hours."]}}